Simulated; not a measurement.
{"formula": "MnNb3Se6", "space_group": "P6_322", "property": "band gap", "method": {"name": "HSE06, without phonons or spin–orbit coupling", "program": "dft", "known_error": "In our tests HSE06 left no gap in two magnets that are measured to have one of about 1 eV or more."}, "notes": ["The calculation keeps the crystal's symmetry, so it could miss a gap that needs orbitals or charges to order, or atoms to pair.", "The remaining notes are on the crystal's structure and ground state.", "Without a U, r²SCAN can turn an insulating sulfide or selenide with moments into a metal, as r²SCAN did GaV₄S₈ in our tests, though most such metals had no gap in HSE06 either.", "r²SCAN can give a metal moments that are too large, or that the real one lacks, and can choose the wrong order."], "values": {"band_gap_eV": 0.0}, "structure": {"cell": {"a": 6.076, "c": 13.158}, "sites": [["Mn", "2c", "1/3", "2/3", 0.25], ["Nb", "2a", 0, 0, 0], ["Nb", "4f", "1/3", "2/3", 0.0008], ["Se", "12i", 0.006, 0.3337, 0.8744]], "relaxed_in": "r²SCAN", "starting_structure": "a calculated one from the Materials Cloud three-dimensional crystals database, as copied in the data set Massive Atomic Diversity"}, "ground_state": {"method": "r²SCAN", "program": "dft", "energy_above_hull_meV_per_atom": 0, "band_gap_eV": 0.0, "magnetic_order": "ferromagnetic"}, "notes_on_the_results": {"notes": ["Neither spin has a gap at the Fermi level in HSE06."]}, "run_times": {"this_property": ["HSE06 single point with band energies, 2 runs (20 atoms, 50 k-points, bands at 8 k-points, spin-polarised): 12 to 23 min each on 32 vCPUs (AMD EPYC).", "PBEsol+U single point, 3 runs (20 atoms, 12 k-points, spin-polarised): 28 s to 5.9 min each on 4 vCPUs (AMD EPYC), summing to 7.2 min.", "PBEsol+U single point (20 atoms, 12 k-points, spin-polarised): 35 s on 16 vCPUs (AMD EPYC).", "PBEsol+U search for the lowest filling of the orbitals (20 atoms, 12 k-points, spin-polarised, light settings): 6.2 min on 16 vCPUs (AMD EPYC).", "PBEsol+U single point (20 atoms, 12 k-points, spin-polarised): 2.8 min on 16 vCPUs (AMD EPYC).", "PBEsol+U single point (20 atoms, 12 k-points, spin-polarised): 2.8 min on 4 vCPUs (AMD EPYC).", "Together these used 22 vCPU-hours."]}}